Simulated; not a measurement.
{"formula": "Sr2Rh12P7", "space_group": "P-3", "property": "relaxed structure and formation energy", "method": {"name": "r²SCAN", "program": "dft", "known_error": "On compounds other than oxides and halides in our tests, it missed measured formation enthalpies by 0.06 eV per atom and volumes by 1.6% on average. Its competing phases and elements may have used any of our builds. Put on one zero, their energies agreed within 0.13 meV per atom in nine of ten, but about one magnetic run in fifty ended in another state."}, "notes": ["A learned potential took the relaxation's first steps, and DFT finished it. No distortion of lower symmetry was looked for, except any that an order of spins or orbitals brings, so the crystal may be unstable against one.", "The hull is built from a list of measured and predicted phases of these elements, in the same method. Most of those were relaxed by a learned potential and then loosely by DFT, which in a few left the potential's cell as it was.", "In our tests the cohesive energies of 22 transition metals missed by 0.4 eV per atom on average, and a compound carries its elements' errors in proportion.", "The states at the Fermi level are averaged over about 0.1 eV.", "A label such as Rh1 counts that element's sites, in the structure's order.", "The formation energy is relative to fcc Sr (ferromagnetic in r²SCAN, unlike the real metal; the moments lower that metal by about 8 meV per Sr atom), fcc Rh and black P (measured enthalpies usually start from red P or else from white P, which lies higher).", "Our list of phases has no other structure of this formula, so none was compared."], "values": {"formation_energy_eV_per_atom": -0.901, "energy_above_hull_meV_per_atom": 32, "cohesive_energy_eV_per_atom": 5.31, "band_gap_eV": 0.0, "states_at_fermi_level_per_eV_per_atom": 0.62, "unenhanced_sommerfeld_coefficient_mJ_per_K2_per_mol_of_atoms": 1.46, "density_g_per_cm3": 8.73, "volume_Å3_per_atom": 14.74, "magnetic_order": "none", "dimensions_of_bonding": 3, "is_polar": false, "nearest_neighbours_Å": {"Rh–P": 2.29, "Sr–P": 3.06}, "neighbours": {"Sr": "6 P (3 at 3.06 and 3 at 3.07 Å) [SrP₆ trigonal prism]", "Rh1": "4 P at 2.38 to 2.51 Å and 5 Rh at 2.76 to 2.82 Å [RhP₄ tetrahedron, angles 102 to 118°]", "Rh2": "4 P at 2.29 to 2.51 Å and 7 Rh at 2.79 to 2.90 Å", "P1": "6 Rh at 2.36 Å", "P2": "7 Rh at 2.29 to 2.51 Å and 2 Sr at 3.06 and 3.07 Å"}, "shortest_distances_of_other_pairs_Å": {"Sr–Rh": 3.1, "Sr–Sr": 3.87}, "lowest_mixture_of_other_formulas": [{"formula": "Rh2P", "space_group": "Fm-3m", "share_of_atoms": 0.714, "formation_energy_eV_per_atom": -0.844, "structure_is_from": "the Materials Project"}, {"formula": "SrRhP", "space_group": "P2_13", "share_of_atoms": 0.286, "formation_energy_eV_per_atom": -1.155, "structure_is_by_analogy": true}], "energy_above_that_mixture_meV_per_atom": 32}, "structure": {"cell": {"a": 9.616, "c": 3.866}, "sites": [["Sr", "2d", "1/3", "2/3", 0.2469], ["Rh", "6g", 0.0602, 0.4415, 0.7487], ["Rh", "6g", 0.1098, 0.2575, 0.2488], ["P", "1a", 0, 0, 0], ["P", "6g", 0.1114, 0.7109, 0.7449]], "relaxed_in": "r²SCAN", "before_relaxation": {"source": "a calculated one from the Alexandria database", "space_group": "P-3", "cell": {"a": 9.693, "c": 3.888}, "sites": [["Sr", "2d", "1/3", "2/3", 0.2471], ["Rh", "6g", 0.0604, 0.4416, 0.7487], ["Rh", "6g", 0.1101, 0.2576, 0.2485], ["P", "1a", 0, 0, 0], ["P", "6g", 0.1117, 0.7108, 0.7456]]}}, "notes_on_the_results": {"notes": ["Through its 6 P, Sr shares faces with 2 Sr, edges with 12 Rh, and corners with 18 Rh. Through its 4 P, Rh1 shares edges with 3 Sr and 5 Rh, and corners with 2 Sr and 14 Rh (Rh–P–Rh 102 to 146°). Through its 4 P, Rh2 shares edges with 1 Sr and 5 Rh, and corners with 4 Sr and 13 Rh (Rh–P–Rh 75 to 180°).", "The relaxed crystal is itself among the listed phases, one from Alexandria.", "No lower state came from starting with parallel or opposed spins."]}, "run_times": {"relaxation_and_ground_state": ["The learned potential PET-MAD, first guess at the structure, which DFT may not use (21 atoms): 15 s on 4 vCPUs (AMD EPYC).", "r²SCAN single point (21 atoms, 36 k-points, spin-polarised): 28 s on 4 vCPUs (AMD EPYC).", "r²SCAN single point, 12 runs: from 6 s (21 atoms, 144 k-points, light settings) to 34 s (21 atoms, 325 k-points) on 16 vCPUs, summing to 3.3 min.", "r²SCAN relaxation (21 atoms, 144 k-points, 6 steps): 19 s on 16 vCPUs (Intel Xeon).", "r²SCAN single point with band energies (21 atoms, 160 k-points, bands at 128 k-points): 24 s on 16 vCPUs (AMD EPYC).", "Together these used 67 vCPU-minutes."]}}